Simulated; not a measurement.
{"property": "core-level binding energies and their shifts (XPS)", "surface": "α-cristobalite SiO₂(101) with 4.9 NH₂ per nm²", "species": "What this step leaves on the surface.", "step": "First ligand exchange, on α-cristobalite SiO₂(101) with 4.9 NH₂ per nm²: HfCl₄ binds at N–H and loses Cl as HCl", "equation": "N–H* + HfCl₄ → N–HfCl₃* + HCl", "notation": "A star marks what is bound to the surface.", "molecules": ["HfCl₄, hafnium tetrachloride", "HCl, hydrogen chloride"], "structure_from": "r²SCAN+rVV10 in our DFT code relaxed it, after a search with a learned potential. In that functional the step's energy is -0.28 eV, where a negative one is downhill. That doesn't show that the step occurs, and the product may have lower forms.", "series": ["Core levels after a step on several surfaces: HfCl₄ binds at X–H and loses Cl as HCl, changing the surface", "Core levels after a step on α-cristobalite SiO₂(101) with 4.9 NH₂ per nm²: MCl₄ binds at N–H and loses Cl as HCl, changing the central atom M", "Core levels after a step on α-cristobalite SiO₂(101) with 4.9 NH₂ per nm²: HfL₄ binds at N–H and loses L as HL, changing the ligand L"], "slab": "The slab was cut from the bulk crystal, with two sheets of tetrahedra. Its lowest layers are held at the bulk's places, and their cut bonds are capped with H. Its top was annealed with the learned potential PET-MAD-S 1.6, and r²SCAN+rVV10 then chose among several forms. Here its cell has 56 O, 32 Si, 8 N, 23 H, Hf and 3 Cl in all, on 1.63 nm², which makes 0.61 of the added species per nm². Its top sheet keeps the crystal's tilts. In r²SCAN+rVV10 another pattern of tilts is lower, by 9 meV for each NH₂. The clean face is metastable, as a rearranged form of a slab of 120 atoms lies about 0.1 eV lower in r²SCAN+rVV10.", "definition": "A binding energy is the energy that takes one electron out of that atom's core shell, with the other electrons relaxed and the nuclei held, as in the main line of an X-ray photoelectron spectrum (XPS). It counts from the clean face's vacuum level, with the substrate's own lines held where they are on the clean face, as spectra are aligned in practice. A measured spectrum counts from the sample's Fermi level, and so lies several eV lower, so it's the distances between the lines here, the substrate's included, that compare with one. A shift is this line less the other, so that a positive one is a higher binding energy. Its initial-state part is the change in the depth of the shell's Kohn–Sham level without a hole, and its final-state part is the rest, which is negative where the hole is better screened. Satellites, multiplets and vibrations are left out.", "method": "Plane-wave PAW DFT in VASP 6.6.1, in r²SCAN, HSE06 and PBEsol, all on that one structure, with a cutoff of 450 eV, real-space projectors, Gaussian smearing of 0.05 eV, the Γ point, and the Coulomb kernel cut off across the vacuum. The PAW files are O, Si_GW, N_GW, H, Hf_sv_GW and Cl_GW. Each energy is the difference of two self-consistent total energies, with and without the hole (ΔSCF). The hole is spherical and has no spin, and the rest of the core is frozen. The runs have no spin. The electron leaves the slab. Our own classical correction turns the thin slab, with a hole in every cell, into a thick solid with one hole. It treats the hole as a charge in a layered dielectric (after Komsa and Pasquarello, Phys. Rev. Lett. 110, 095505, 2013), whose permittivity is the slab's own answer to a field in r²SCAN. With a hole the bands' fillings are held, with few or no empty bands, so VASP's warnings of too few bands and of their order are expected. The energy is minimised until a step gains under 3 meV, or for at most 16 steps (twice, if those still gain over 30), in PBEsol from the ground state's orbitals, and then in each other functional from the last one's. That aims at the state which grows out of the ground state, though where the hole pulls an empty level down, electrons can drift into it. Charges are Bader's, from critic2, and count the hole's own. They're only a rough guide to a shift, since a hole makes its atom's basin swell, and the border between two atoms of one element moves easily. So a species' gain of Bader electrons overstates what the hole draws from the slab, most of all where its atom is bonded to the surface. A bond here is a distance within about 0.4 Å of the sum of two covalent radii.", "scale": "The calculation gives only differences, so each functional is made to match one measured line of each element, which no shift depends on: Hf 4f7/2 at 14.2 eV from the Fermi level in hafnium (as given by the X-Ray Data Booklet), with HSE06 made to match r²SCAN on HfCl4 gas instead; Cl 2p3/2 at 207.39 eV in HCl gas (as given by Beach, 1985); N 1s at 405.52 eV in NH3 gas (as given by Jana and Herbert, 2023); O 1s at 539.9 eV in H2O gas (as given by Ozaki et al., 2016); Si 2p3/2 at 107.1 eV in SiH4 gas (our estimate from the 107.3 eV that Ozaki et al., 2016 give for Si 2p, which we take for the doublet's centre). ", "known_errors": "Our lab check was on OH, water and small molecules on oxides, half of them on TiO₂. r²SCAN missed 14 measured shifts between two lines of one element in one sample by 0.30 eV on average, or 11% of their mean size (HSE06 by 0.31 eV and PBEsol by 0.29 eV), and by 1.1 at most, and had the right sign in 14 of the 14 of 0.2 eV or more. It missed 4 distances between lines of unlike elements by 0.34 eV on average, or 0.16% (HSE06 by 0.26 eV and PBEsol by 0.53 eV), and by 0.5 at most. That met our own marks. It had no case like this one, with such a species on this sort of substrate, so these values' errors may be larger. A transition metal's own line in a compound is less sure: r²SCAN missed 6 measured shifts of Ti, Cr, Fe and Co between gases by 0.45 eV on average, or 18% (HSE06 by 0.30 eV). The scale of Hf is set in a metallic crystal, and carries over to other materials less well. On such scales r²SCAN's binding energies of gases were off from measurements by -0.1 to +0.1 eV for Sn, -1.2 to -0.3 eV for Ti, -1.1 to -0.3 eV for Cr, +0.3 to +0.4 eV for Fe and +0.2 to +0.9 eV for Co (at most 0.3%), and no other element was tested. A distance between such a line and another element's has that error too, and shifts between like compounds should be surer. On the molecules by which we chose the PAW files, r²SCAN's shifts differed on average from those of all-electron PySCF, whose whole core relaxes, by 0.04 eV for Hf (2%; 3 molecules; 0.25 eV in the final-state part alone), 0.09 eV for Cl (3%; 7 molecules; 0.03 eV in the final-state part alone), 0.04 eV for N (1%; 8 molecules; 0.02 eV in the final-state part alone), 0.03 eV for O (2%; 8 molecules; 0.05 eV in the final-state part alone) and 0.18 eV for Si (7%; 6 molecules; 0.11 eV in the final-state part alone). In tests on a few insulators and semiconductors, a line moved by 0.03 eV on average and 0.16 at most with the holes twice as far apart, at the same coverage (21 holes, in PBEsol); by 0.03 eV on average and 0.10 at most with a thicker slab (9 holes, in PBEsol); by 0.01 eV on average and 0.08 at most with a finer k-mesh (15 holes, in PBEsol); by 0.03 eV on average and 0.13 at most with a cutoff of 600 eV and exact projectors (9 holes, in r²SCAN). Between our thin slabs of one compound, the distance of the substrate's own lines from each other varies by up to about 0.4 eV (0.7 in SrTiO₃). No shift of a surface species from a free molecule was checked against measurements, and such a one also has the error of the face's vacuum level. The lines are for this coverage, and include the field of the species in the other cells. In three PBEsol tests outside metals, a quarter of the coverage moved a line by 0.14 to 0.37 eV, or 14 to 27% of the species' change to the vacuum level. A line also depends on its structure: bonds 0.02 Å shorter moved one molecule's Hf 4f by 0.22 eV.", "substrate": {"about": "Its own lines are of a hole on one atom near the clean slab's middle, which is only 4 Å under its outermost atoms, moved by their initial-state shifts to the mean of that element's atoms there.", "binding_energy_eV": {"Si 2p3/2": {"r²SCAN": 107.02, "HSE06": 107.04, "PBEsol": 106.8}, "O 1s": {"r²SCAN": 536.35, "HSE06": 536.3, "PBEsol": 536.35}}, "electronic_permittivity_in_the_slab's_middle_in_r²SCAN": 2.2, "change_of_the_vacuum_level_from_the_clean_face's_in_r²SCAN_eV": 1.56}, "lines": [{"line": "Hf 4f7/2", "atom": "Hf1", "which_is": "Hf in Cl3Hf, bonded to 3 Cl, and to 3 N of the surface", "atoms_like_it_with_itself": 1, "bond_lengths_ang": {"Cl": [2.41, 2.41, 2.43], "surface N": [2.06, 2.46, 2.52]}, "height_over_the_clean_face's_outermost_heavy_atom_ang": 0.9, "binding_energy_eV": {"r²SCAN": 21.06, "HSE06": 21.07, "PBEsol": 20.64}, "shifts": [{"from": "free HfCl4's Hf bonded to 4 Cl", "eV": {"r²SCAN": -3.2, "HSE06": -3.2, "PBEsol": -3.24}, "initial-state_part_in_r²SCAN_eV": -2.31, "final-state_part_in_r²SCAN_eV": -0.89}], "in_r²SCAN": {"bader_charge_without_and_with_the_hole_e": [2.44, 2.44], "species'_gain_of_bader_electrons_with_the_hole": 0.45, "correction_for_the_hole's_images_already_included_eV": 2.16}}, {"line": "Cl 2p3/2", "atom": "Cl2", "which_is": "Cl in Cl3Hf, bonded to Hf", "atoms_like_it_with_itself": 3, "bond_lengths_ang": {"Hf": [2.41]}, "height_over_the_clean_face's_outermost_heavy_atom_ang": 2.4, "binding_energy_eV": {"r²SCAN": 202.44, "HSE06": 202.46, "PBEsol": 202.5}, "shifts": [{"from": "free HfCl4's Cl bonded to Hf", "eV": {"r²SCAN": -3.68, "HSE06": -3.69, "PBEsol": -3.64}, "initial-state_part_in_r²SCAN_eV": -2.96, "final-state_part_in_r²SCAN_eV": -0.72}], "in_r²SCAN": {"bader_charge_without_and_with_the_hole_e": [-0.67, 0.07], "species'_gain_of_bader_electrons_with_the_hole": 0.19, "range_of_the_like_atoms'_initial-state_shifts_from_this_one_eV": [-0.08, 0.15], "correction_for_the_hole's_images_already_included_eV": 2.25}}, {"line": "N 1s", "atom": "N3", "which_is": "surface N bonded to 2 H and Si, and to Hf of the species", "atoms_like_it_with_itself": 2, "bond_lengths_ang": {"H": [1.02, 1.02], "Si": [1.74], "species Hf": [2.52]}, "height_over_the_clean_face's_outermost_heavy_atom_ang": -0.1, "binding_energy_eV": {"r²SCAN": 403.22, "HSE06": 403.28, "PBEsol": 403.19}, "in_r²SCAN": {"bader_charge_without_and_with_the_hole_e": [-1.65, -1.44], "range_of_the_like_atoms'_initial-state_shifts_from_this_one_eV": [0.0, 0.1], "correction_for_the_hole's_images_already_included_eV": 2.06}}, {"line": "N 1s", "atom": "N4", "which_is": "surface N bonded to H and Si, and to Hf of the species", "atoms_like_it_with_itself": 1, "bond_lengths_ang": {"H": [1.02], "Si": [1.7], "species Hf": [2.06]}, "height_over_the_clean_face's_outermost_heavy_atom_ang": -0.4, "binding_energy_eV": {"r²SCAN": 401.43, "HSE06": 401.47, "PBEsol": 401.51}, "in_r²SCAN": {"bader_charge_without_and_with_the_hole_e": [-1.76, -1.43], "correction_for_the_hole's_images_already_included_eV": 2.06}}], "agreement_of_the_functionals": {"shifts_whose_sign_they_agree_on": 2, "shifts_whose_sign_they_disagree_on": 0, "their_mean_span": "0.04 eV, or 1% of the shifts' mean size"}, "clean_face's_top_atoms'_binding_energies_in_r²SCAN_eV": ["N bonded to 2 H and Si, 0.0 Å deep: 403.10", "N bonded to 2 H and Si, 0.4 Å deep: 403.08"], "structure": {"about": "In Å, with z along the outward normal. The atoms with lines are numbered, and the rest of the species and the slab's nearest atoms follow.", "cell_ang": [[12.857, 0.0, 0.0], [-2.052, 12.692, 0.0], [0.0, 0.0, 21.0]], "atoms": ["Hf1 0.00 0.00 0.00", "Cl2 -1.79 0.46 1.56", "N3 -1.28 1.96 -0.94", "N4 -1.07 -1.21 -1.28", "Cl 1.59 1.82 0.30", "Cl 0.68 -1.62 1.65", "H -1.69 -1.67 -0.60", "H -2.24 1.61 -0.83", "H -1.12 2.57 -0.15", "Si -1.29 -1.93 -2.80", "Si -1.18 2.83 -2.45", "N 2.08 -0.98 -0.88", "O -1.05 1.72 -3.62", "O -0.77 -0.91 -3.96", "O 0.09 3.81 -2.36", "O -0.44 -3.31 -2.94", "O -2.83 -2.35 -3.12", "O -2.51 3.68 -2.76", "H 2.72 -0.76 -0.12", "H 1.97 -2.00 -0.89", "O 1.12 0.52 -2.77", "Si -0.02 0.51 -3.93", "N -4.74 1.83 -1.21", "Si 2.48 -0.31 -2.43", "H 3.92 4.33 -0.45"]}, "run_times": ["the ground state of a slab in VASP, in PBEsol and then r²SCAN and then HSE06, with its answer to a field (123 atoms): 2,868 s on 16 vCPUs (AMD EPYC).", "a core hole of a slab in VASP, in PBEsol and then r²SCAN and then HSE06, 4 runs (123 atoms): 749 to 1,237 s each on 16 vCPUs (AMD EPYC, Intel Xeon)."]}